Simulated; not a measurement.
{"formula": "TlS2Cl4", "space_group": "P1", "property": "orbital make-up of the electronic states", "method": {"name": "r²SCAN+rVV10, with Löwdin's projections of the states", "program": "our DFT code", "known_error": "In our tests on 61 crystals, our DFT code and VASP agreed within 0.05 eV on a centre and 1 point on a share nine times in ten, but another choice of orbitals often changes a share by 10 to 60% of itself, and typically moves a centre by 0.1 eV, or by 0.3 for an early metal's d and 0.7 for a metal's p."}, "notes": ["Our DFT code projects the states on free atoms' orbitals, made orthogonal by Löwdin's method, and our own script averages over energy, so counts and shares are approximate.", "A shell's centre is the mean energy of the middle 80% of its filled states, over all its element's atoms, and its marks are the means around their 10% and 90% points. Its count includes its share of the bonds, so a formally empty shell has one too.", "Energies are from the valence-band top, and states are counted down to −17 eV. A shell may have gaps between its marks, so its centre is a mean and needn't be a level. Weight in a distant band can pull a mark far out, and the centre too.", "The shares of the highest filled and the lowest empty state are means over any states that are degenerate with them. Those within 0.3 eV can differ, since a flatter band nearby can outweigh that state.", "The rest of the states lies in shells that aren't named, such as most elements' outer s, or in no orbital, as between the atoms.", "These states are calculated without spin–orbit coupling, which would split Tl 6p.", "The remaining notes are on the crystal's structure and ground state.", "Without spin–orbit coupling, the gap in r²SCAN+rVV10 of a halide of Tl or Pb is typically about 10% too narrow."], "caution": "The crystal's structure or ground state is in some doubt; see the notes after the results.", "values": {"filled_shells": {"Tl 6s": {"electrons_per_atom": 1.5, "centre_eV": -4.07, "lower_mark_eV": -7.9, "upper_mark_eV": -0.7}, "Tl 6p": {"electrons_per_atom": 1.0, "centre_eV": null, "lower_mark_eV": null, "upper_mark_eV": -1.6}, "S 3p": {"electrons_per_atom": 3.8, "centre_eV": null, "lower_mark_eV": null, "upper_mark_eV": -0.3}, "Cl 3p": {"electrons_per_atom": 5.3, "centre_eV": -1.99, "lower_mark_eV": -4.8, "upper_mark_eV": -0.6}}, "shares_within_0.3_eV_of_the_valence_band_top_percent": {"Cl 3p": 51, "S 3p": 44, "Tl 6s": 2, "the rest": 3}, "shares_within_0.3_eV_of_the_conduction_band_bottom_percent": {"Cl 3p": 48, "Tl 6s": 41, "S 3p": 5, "Tl 6p": 1, "the rest": 5}, "shares_of_the_highest_filled_state_percent": {"Cl 3p": 46, "S 3p": 45, "Tl 6s": 4, "the rest": 4}, "shares_of_the_lowest_empty_state_percent": {"Cl 3p": 47, "Tl 6s": 41, "S 3p": 4, "Tl 6p": 1, "the rest": 6}}, "structure": {"cell": {"a": 7.186, "b": 8.207, "c": 7.437, "alpha": 102.03, "beta": 99.55, "gamma": 102.81}, "sites": [["Tl", "1a", 0, 0, 0], ["Tl", "1a", -0.0151, 0.5102, 0.0385], ["S", "1a", 0.0946, 0.2165, 0.6378], ["S", "1a", 0.3052, 0.118, 0.579], ["S", "1a", 0.412, 0.7279, 0.635], ["S", "1a", 0.4914, 0.6862, 0.8768], ["Cl", "1a", -0.0839, 0.2176, 0.3843], ["Cl", "1a", -0.0389, 0.6194, 0.7524], ["Cl", "1a", -0.0484, 0.7503, 0.2782], ["Cl", "1a", 0.2751, 0.4078, 0.1195], ["Cl", "1a", 0.525, 0.3116, 0.5457], ["Cl", "1a", 0.4413, 0.8771, 0.0905], ["Cl", "1a", 0.6484, 0.8919, 0.5739], ["Cl", "1a", 0.7111, 0.2535, 0.989]], "relaxed_in": "r²SCAN+rVV10", "starting_structure": "a calculated one from the Alexandria database"}, "ground_state": {"method": "r²SCAN+rVV10", "program": "our DFT code", "energy_above_hull_meV_per_atom": 52, "magnetic_order": "none"}, "notes_on_the_results": {"notes": ["Part of Tl 6p lies far down, among the s bands, which pull its lower mark down to −14.4 eV, and can pull its centre too, which comes out at −5.78 eV, so neither is given as a value.", "Part of S 3p lies far down, among the s bands, which pull its lower mark down to −8.8 eV, and can pull its centre too, which comes out at −3.34 eV, so neither is given as a value.", "The remaining notes are on the crystal's structure and ground state.", "The crystal's relaxation moved far from the starting structure."]}, "run_times": {"this_property": ["Our DFT code, r²SCAN+rVV10 single point with density of states (14 atoms, 4×4×4 k-mesh, 448-point k-mesh for the density of states): 2.0 min on 16 vCPUs (Intel Xeon)."]}}